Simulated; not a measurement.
{"formula": "Ni3PdN", "space_group": "Cmmm", "property": "magnetocrystalline anisotropy and orbital moments", "method": {"name": "r²SCAN with spin–orbit coupling, in the projected form, by second variation, summed by tetrahedra, without the spins' canting", "program": "dft", "known_error": "On 20 ferromagnetic metals in our tests, given their measured structures and orders, it had the measured easy direction for 16 and the anisotropy constant within a factor of two for 10, but another order can reverse its sign. r²SCAN has no unique form for spins that can tilt. On 60 random magnets with small cells, in the DFT code but with smearing, older PAW data and coarser k-meshes, the spin–orbit part in its multicollinear form, which we trust less, differed from the projected form's by a median of 21%, and had the other sign for 6."}, "notes": ["The anisotropy field is 2K/M, the magnetic hardness is √(K/μ₀M²), and the bound on the energy product is for a coercivity as large as that field.", "The anisotropy is for 0 K, and includes the dipolar energy. We haven't tested the orbital moments against measurements.", "An element's sites are numbered as they come in the structure."], "caution": "The crystal's structure or ground state is in some doubt; see the notes after the results.", "structure": {"cell": {"a": 5.338, "b": 10.858, "c": 3.694}, "sites": [["Ni", "4e", 0.25, 0.25, 0], ["Ni", "4g", 0.2442, 0, 0], ["Ni", "4j", 0, 0.1251, 0.5], ["Pd", "4j", 0, 0.3744, 0.5], ["N", "4i", 0, 0.1287, 0]], "relaxed_in": "r²SCAN", "starting_structure": "a calculated one from the Alexandria database"}, "values": {"anisotropy_constant_MJ_per_m3": 0.66, "anisotropy_energy_meV_per_magnetic_atom": 0.074, "easy_axis": "c", "hard_axis": "b", "direction_is_clear_of_the_k_point_error": true, "anisotropy_field_T": 8.2, "magnetic_hardness_parameter": 4.51, "bound_on_the_energy_product_kJ_per_m3": 8, "spin_magnetisation_T": 0.2, "orbital_moments_μB": {"spins along c": {"Ni1": 0.03, "Ni2": 0.015, "Ni3": 0.017, "Pd": 0.032, "N": 0.001}, "spins along a": {"Ni1": 0.038, "Ni2": 0.009, "Ni3": 0.013, "Pd": 0.034, "N": 0.003}}}, "ground_state": {"method": "r²SCAN", "program": "dft", "energy_above_hull_meV_per_atom": 42, "magnetic_order": "ferromagnetic"}, "notes_on_the_results": {"notes": ["Spin–orbit coupling is added to the collinear state by second variation. In r²SCAN the spin moments within atomic spheres are Ni1 0.37, Ni2 0.20, Ni3 0.16, Pd 0.19, N 0.03 μB. The magnetic atoms are taken to be those of Ni1, Ni2 and Pd.", "The easiest direction is c. Spins along a cost 0.074 meV per magnetic atom more, and along b, the hardest, 0.136. The barrier between the first two is K = 0.66 MJ/m³, to within about 0.12 from the k-points and how they are summed.", "In meV per magnetic atom, the energy along a less that along c is made of +0.064 from spin–orbit coupling in second variation with smearing, +0.010 from removing the smearing and +0.000 from the dipolar fields between the atoms (without a sample's shape). Half the change in each element's spin–orbit energy is Ni +0.052, Pd +0.023, N +0.000. That splits what two elements cause together equally between them, and would add up to the first part if second order were exact.", "Orbital moments are means over a site's atoms, projected on orthogonalised (Löwdin) atomic orbitals, in second variation, and positive where parallel to the atom's spin.", "The dipolar part is summed over the spin density of the run without spin–orbit coupling. It leaves out each atom's field on itself, taking an atom to be all the points that lie nearest to it.", "In its projected form, r²SCAN sees the spin density only along the direction that is being tested, so a tilt of the spins away from that direction has no exchange field. Symmetry lets the spins cant when they lie along some of these directions. The projected form leaves out the energy of that canting, which can exceed the whole anisotropy, and reverse its sign.", "The finest k-mesh has 3,072 points. The directions' energies are summed on it by tetrahedra, which have no smearing but converge more slowly with the k-mesh. The density, the spin and orbital moments and the elements' shares have a Gaussian smearing of 0.1 eV. The PAW data and the cutoff, of 561 eV, are the defaults of the DFT code.", "The remaining notes are on the crystal's structure and ground state.", "The crystal lies 42 meV per atom above another structure of this formula, one built by analogy with a form of Fe₃PdN, in space group Pm-3m.", "DFT often gives a metal weak moments that the real one lacks, so this one's may not be real."]}, "run_times": {"this_property": ["r²SCAN single point (10 atoms, 384 k-points, spin-polarised): 37 s on 4 vCPUs (Intel Xeon).", "NumPy and SciPy, dipolar sum over the spin density: 5 s on 4 vCPUs (Intel Xeon).", "r²SCAN single point with force-theorem magnetic anisotropy, continued from the converged state (10 atoms, 384 k-points, 3,072-point k-mesh for the non-self-consistent bands, spin-polarised): 5.2 min on 4 vCPUs (Intel Xeon).", "Together these used 23 vCPU-minutes."]}}